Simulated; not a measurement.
{"formula": "Sr2Rh3Ge5", "space_group": "Ibam", "property": "electric field gradients and quadrupole couplings", "method": {"name": "r²SCAN", "program": "dft", "known_error": "In our tests on 74 crystals, 83 quadrupole couplings of various elements lay typically 10% from the measured ones, and within 25% four times in five, though small ones can be far off."}, "notes": ["The gradients are for atoms at rest. Vzz is the tensor's principal value of largest size. A coupling is the size of eQVzz/h, for the isotope's tabulated quadrupole moment Q (Stone, IAEA, INDC(NDS)-0833, 2021). A site's number counts its element's sites in the structure's order."], "caution": "Some of these results are doubtful; see the notes after them.", "structure": {"cell": {"a": 10.169, "b": 12.495, "c": 5.949}, "sites": [["Sr", "8j", 0.2313, 0.3651, 0], ["Rh", "4a", 0, 0, 0.25], ["Rh", "8j", 0.0997, 0.6394, 0], ["Ge", "4b", 0.5, 0, 0.25], ["Ge", "8g", 0, 0.2184, 0.25], ["Ge", "8j", 0.1608, 0.0991, 0]], "relaxed_in": "r²SCAN", "starting_structure": "a calculated one from the Alexandria database"}, "values": {"sites": {"Sr": {"Vzz_1e21_V_per_m2": 1.1, "asymmetry": 0.75, "isotope": "87Sr", "quadrupole_coupling_size_MHz": 8.08, "highest_NQR_line_MHz": 1.28}, "Rh1": {"Vzz_1e21_V_per_m2": -4.55, "asymmetry": 0.93}, "Rh2": {"Vzz_1e21_V_per_m2": 3.62, "asymmetry": 0.71}, "Ge1": {"Vzz_1e21_V_per_m2": -10.3, "asymmetry": 0.46, "Vzz_axis": "along b", "isotope": "73Ge", "quadrupole_coupling_size_MHz": 48.8, "highest_NQR_line_MHz": 7.99}, "Ge2": {"Vzz_1e21_V_per_m2": 7.16, "asymmetry": 0.57, "Vzz_axis": "at 63° to its shortest bond (to Rh)", "isotope": "73Ge", "quadrupole_coupling_size_MHz": 34.0, "highest_NQR_line_MHz": 5.51}, "Ge3": {"Vzz_1e21_V_per_m2": -10.9, "asymmetry": 0.14, "Vzz_axis": "at 25° to its shortest bond (to Rh)", "isotope": "73Ge", "quadrupole_coupling_size_MHz": 51.6, "highest_NQR_line_MHz": 8.59}}}, "ground_state": {"method": "r²SCAN", "program": "dft", "energy_above_hull_meV_per_atom": 48, "magnetic_order": "none"}, "notes_on_the_results": {"notes": ["By Löwdin's projections, Ge1's p orbital along the axis of Vzz holds 0.99 electrons, and the two across it 0.85 each on average; Ge2's p orbital along the axis of Vzz holds 0.80 electrons, and the two across it 0.95 each on average; Ge3's p orbital along the axis of Vzz holds 1.02 electrons, and the two across it 0.85 each on average. These counts move charge from anions to cations, so they compare only between sites with like neighbours, and to about 0.03 electron. In our tests an imbalance of under 0.2 electron followed the gradient poorly.", "At Sr, Rh1 and Rh2, a coarser mesh of k-points may change the gradient by up to a quarter, or by 0.04 × 10²¹ V/m² where it is small.", "Where the asymmetry is near 1, Vzz's sign and axis say little."]}, "run_times": {"this_property": ["r²SCAN single point with electric field gradients, 2 runs (20 atoms): 13 s (288 k-points) and 37 s (540 k-points) on 16 vCPUs.", "r²SCAN single point (20 atoms, 288 k-points): 29 s on 16 vCPUs (Intel Xeon).", "Together these used 21 vCPU-minutes."]}}